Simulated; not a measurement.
{"formula": "Cr3FeAl2", "space_group": "P4mm", "property": "plasma frequency and Fermi velocity", "method": {"name": "r²SCAN", "program": "The DFT code and BoltzTraP2 26.3.1", "known_error": "In our tests on 28 metals, its plasma frequencies missed the measured ones by 13% in the median and were mostly too high, most of all in the magnets Fe and FeSn, at 1.7 and 2.6 times the measured."}, "notes": ["BoltzTraP2 interpolated the bands from 234 irreducible k-points. The sums over the Fermi surface are at 300 K, without spin–orbit coupling. The plasma frequency is Drude's, unscreened. All electrons are taken to have one mean free path λ, which isn't calculated. Correlations that make electrons heavier are left out.", "These are the figures of the magnetic order that is given, and can change much with that order.", "The remaining notes are on the crystal's structure and ground state.", "r²SCAN puts the magnetic metals Cr, Fe and Co too low in energy beside many of their compounds, so one that has been made can seem unstable, most of all where that element is among its competing phases.", "r²SCAN can give a metal moments that are too large, or that the real one lacks, and can choose the wrong order.", "r²SCAN's large moments on Cr made several metals' volumes over 5% too large in our tests."], "structure": {"cell": {"a": 2.996, "c": 8.773}, "sites": [["Cr", "1a", 0, 0, 0], ["Cr", "1a", 0, 0, 0.3492], ["Cr", "1b", 0.5, 0.5, 0.4943], ["Fe", "1b", 0.5, 0.5, 0.8504], ["Al", "1a", 0, 0, 0.6849], ["Al", "1b", 0.5, 0.5, 0.1675]], "relaxed_in": "r²SCAN", "starting_structure": "a guess, made by putting other elements into another crystal's structure, and relaxing or resizing it with learned potentials"}, "values": {"plasma_frequency_eV": 1.77, "rms_fermi_velocity_1e5_m_per_s": 1.99, "resistivity_times_mean_free_path_1e-16_ohm_m2": 33.6, "lowest_plasma_frequency_eV": 1.62, "highest_plasma_frequency_eV": 1.85, "resistivity_times_mean_free_path_along_best_axis_1e-16_ohm_m2": 30.7, "resistivity_times_mean_free_path_along_worst_axis_1e-16_ohm_m2": 41.4, "spin_polarisation_of_current_percent": -21}, "ground_state": {"method": "r²SCAN", "program": "dft", "energy_above_hull_meV_per_atom": 130, "magnetic_order": "ferrimagnetic"}, "notes_on_the_results": {"notes": ["The plasma frequency is 1.85 eV in the ab plane and 1.62 along c, with a root mean square of 1.77.", "The resistivity times λ is 30.7 × 10⁻¹⁶ Ω m² in the ab plane and 41.4 along c, with a harmonic mean of 33.6.", "The mean plasma frequency is 1.12 eV for the majority spin and 1.38 eV for the minority spin, which add in squares. In these sums the two spins have 0.20 and 0.20 states per eV and atom, with root-mean-square velocities of 1.78 and 2.18 × 10⁵ m/s. With one relaxation time, the current's spin polarisation is 21%, in favour of the minority spin."]}, "run_times": {"this_property": ["r²SCAN single point with band energies (6 atoms, 1,152 k-points, bands at 105 k-points, spin-polarised): 46 s on 4 vCPUs (AMD EPYC).", "r²SCAN single point with band energies, 2 runs (6 atoms, 1,152 k-points, spin-polarised): 11 s (bands at 234 k-points) and 17 s (bands at 320 k-points) on 16 vCPUs (AMD EPYC).", "BoltzTraP2, band interpolation and Boltzmann transport, 2 runs (6 atoms, 8 bands): 5 s (105 irreducible k-points) and 5 s (234 irreducible k-points) on 4 vCPUs (AMD EPYC).", "Together these used 11 vCPU-minutes."]}}